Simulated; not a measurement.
{"formula": "MgGa2SiAs4", "space_group": "I-42m", "property": "surface energy and band edges", "of": {"face": "(1 1 0)", "terminations": ["MgSiAs2, with As at 1.91 Å beneath it as cut", "As, with 2 Ga at 0.13 Å beneath it as cut"]}, "method": {"name": "r²SCAN on a slab, with HSE06 for the band edges that are marked so", "program": "dft", "known_error": "In our tests on ten faces, ionisation energies were on average 0.4 eV off in HSE06 and 0.8 in r²SCAN, and up to 1.1 and 1.7 too low (MgO), and seven faces' affinities 0.3 and 0.4 eV off on average, and up to 0.9 and 1.2; the surface energy is untested."}, "notes": ["The band edges are the crystal's own, and leave out the face's states in the gap, which either side may hold.", "The cut breaks 4.4 Ga–As (2.47 Å), 2.2 Mg–As (2.58 Å) and 2.2 Si–As (2.36 Å) bonds per nm², for the two new faces together.", "The slab's two sides differ, so its energy and stress are their means, and any pair of numbers is in the order of the terminations.", "The slab is bare and stoichiometric. A learned potential (PET-OMat) chose its cut and starting positions, from which r²SCAN relaxed it, with its middle held. A reconstruction may have been missed.", "The remaining notes are on the crystal's structure and ground state.", "The gap in r²SCAN is typically 20 to 30% too narrow, by our tests."], "values": {"mean_surface_energy_J_per_m2": 0.71, "ionisation_energy_eV": [5.15, 5.44], "electron_affinity_eV": [3.96, 4.25], "ionisation_energy_hse06_eV": [5.34, 5.61], "electron_affinity_hse06_eV": [3.79, 4.06], "empty_surface_states_below_conduction_bottom_eV": 0.5, "mean_tensile_surface_stress_averaged_over_directions_N_per_m": 0.7, "outer_atoms_move_out_from_slab_middle_A": [{"Si": -0.45, "Mg": -0.31, "As": 0.18}, {"As": 0.37}]}, "structure": {"cell": {"a": 5.769, "c": 11.111}, "sites": [["Mg", "2a", 0, 0, 0], ["Ga", "4d", 0, 0.5, 0.25], ["Si", "2b", 0, 0, 0.5], ["As", "8i", 0.2341, 0.2341, 0.3751]], "relaxed_in": "r²SCAN", "starting_structure": "a calculated one from the Alexandria database", "slab": {"atoms": 40, "thickness_A": 20.4, "surface_cell": {"a": 6.89, "b": 6.89, "gamma": 107.4}}}, "ground_state": {"method": "r²SCAN", "program": "dft", "energy_above_hull_meV_per_atom": 14, "magnetic_order": "none"}, "run_times": {"this_property": ["The learned potential PET-OMat, first guess at the structure, which DFT may not use (8 atoms): 9 s on 4 vCPUs (AMD EPYC).", "The learned potential PET-OMat, screening and relaxations of candidate slabs, 3 runs (at most 128 atoms): from 59 s (1 face) to 6.2 min (13 faces) on 16 vCPUs, summing to 8.2 min.", "r²SCAN relaxation in a fixed cell, 6 runs (cell with vacuum): from 12 s (32 atoms, 9 k-points, 2 steps) to 49 s (72 atoms, 3 k-points, 6 steps) on 16 vCPUs (AMD EPYC), summing to 2.7 min.", "r²SCAN single point, 4 runs (cell with vacuum): from 21 s (40 atoms, 9 k-points) to 75 s (48 atoms, 8 k-points) on 16 vCPUs (AMD EPYC), summing to 3.1 min.", "r²SCAN single point, 9 runs: from 7 s (8 atoms, 54 k-points) to 73 s (48 atoms, 3 k-points, cell with vacuum) on 4 vCPUs (AMD EPYC), summing to 4.8 min.", "r²SCAN single point with band energies, 3 runs (cell with vacuum): from 43 s (40 atoms, 9 k-points, bands at 13 k-points) to 2.9 min (72 atoms, 8 k-points, bands at 18 k-points) on 16 vCPUs (AMD EPYC), summing to 4.4 min.", "r²SCAN single point with band energies (8 atoms, 75 k-points, bands at 1 k-point): 8 s on 4 vCPUs (AMD EPYC).", "HSE06 single point with band energies (8 atoms, 75 k-points, bands at 2 k-points): 18 s on 16 vCPUs (AMD EPYC).", "HSE06 single point, 3 runs (cell with vacuum): from 3.5 min (24 atoms, 4 k-points) to 61 min (48 atoms, 3 k-points) on 16 vCPUs (AMD EPYC), summing to 69 min.", "Together these used 24 vCPU-hours.", "These runs were for 3 cuts of its faces together."]}}